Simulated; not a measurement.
{"formula": "Sr(NO3)2", "space_group": "Pa-3", "property": "point defect", "of": {"defect": "Cl on O's site"}, "method": {"name": "HSE06 supercell at one k-point, with the atoms held where r²SCAN left them after a search in PBEsol, and corrected for its size", "program": "VASP 6.6.1, with our DFT code for the band gap and the permittivities, and pydefect 0.10.1 for the correction"}, "notes": ["Charges from +1 to −1 were calculated, in a supercell of 72 atoms whose images lie 11.0 Å apart. There, at one mean-value k-point, away from Γ, VASP relaxed eleven defect structures with PBEsol, and then, with r²SCAN, the best at each charge that the defect held. A relaxation stops, often at its first step in the second functional, once it is predicted to gain under 4 meV more in the first or 8 meV in the second, and that gain is counted. One that runs out of steps may have up to 50 meV left. The size correction (after Kumagai and Oba) uses a static permittivity of 5.6.", "Only the nearest neighbours are listed, so longer bonds may be left out.", "The remaining notes are on the crystal's structure and ground state.", "The gap in r²SCAN is typically 20 to 30% too narrow, by our tests."], "caution": "Some of these results are doubtful; see the notes after them.", "structure": {"cell": {"a": 7.767}, "sites": [["Sr", "4a", 0, 0, 0], ["N", "8c", 0.3412, 0.3412, 0.3412], ["O", "24d", 0.0273, 0.7296, 0.7806]], "relaxed_in": "r²SCAN", "starting_structure": "a measured one from the Crystallography Open Database"}, "values": {"host_band_gap_eV": 5.88, "stable_charges": [1, 0, -1], "transition_levels": [{"charges": "+1/0", "above_valence_band_eV": 2.41, "below_conduction_band_eV": 3.47}, {"charges": "0/-1", "above_valence_band_eV": 2.96, "below_conduction_band_eV": 2.92}]}, "ground_state": {"method": "r²SCAN", "program": "our DFT code", "energy_above_hull_meV_per_atom": 0, "magnetic_order": "none"}, "notes_on_the_results": {"notes": ["VASP then ran HSE06 on three of the defect's structures and on the perfect cell, with the atoms held. Those are the states that were stable in r²SCAN or might become so, and the hybrid hasn't tested any other charge. The valence-band top is the perfect cell's highest level, moved by r²SCAN's step from its k-point to the true top, and the gap of 5.9 eV is HSE06's by our DFT code.", "As the Fermi level rises through the gap, the defect's charge goes from +1 to 0, then −1. (+1/0) lies 2.41 eV above the valence-band top and 3.47 eV below the conduction-band bottom. (0/−1) lies 2.96 eV above the valence-band top and 2.92 eV below the conduction-band bottom.", "Counting from the valence-band top, the study from r²SCAN's energies, in the same gap, has (+1/0) at 2.24 eV; (0/−1) at 3.01 eV.", "At a charge of +1, it has 1 N at 1.78 Å, where O had 1 N at 1.25 Å, and lies 0.5 Å off the site. At a charge of 0, with one unpaired electron and 83% of the atoms' spin on one N, one Cl and one O, it has 1 N at 2.30 Å, 1 O at 2.78 Å and 2 Sr at 2.90 to 2.94 Å, where O had 1 N at 1.25 Å and 2 Sr at 2.71 to 2.82 Å, and lies 1.0 Å off the site. At a charge of −1, it has 8 O at 2.79 to 3.34 Å, 4 N at 2.89 to 3.13 Å and 2 Sr at 2.93 to 2.95 Å, where O had 2 N at 1.25 to 3.06 Å, 5 O at 2.17 to 3.04 Å and 2 Sr at 2.71 to 2.82 Å, and lies 1.5 Å off the site.", "At a charge of −1, HSE06 leaves a force of 1.1 eV/Å, net of any in the perfect cell, on an atom, so that state might gain up to some tenths of an eV by relaxing.", "HSE06 often makes so wide a gap too narrow, by a few tenths of an eV or, in the widest, by over 2 eV, so levels may lie further from one edge or both than is given, and one just inside the true gap may be missed."], "on_the_method": {"known_error": "Twenty donors' levels were 0.13 eV from measured ones on average, but the eight deeper than 0.1 eV were 0.3 off and the worst 1.2."}}, "run_times": {"this_property": ["Our DFT code, r²SCAN single point (36 atoms, 3×3×3 k-mesh): 7 s on 4 vCPUs (Intel Xeon 6975P-C).", "Our DFT code, HSE06 single point (36 atoms, 3×3×3 k-mesh): 44 s on 16 vCPUs (AMD EPYC).", "Our DFT code, HSE06 single point with band energies (36 atoms, 3×3×3 k-mesh, bands at 1 k-point): 76 s on 16 vCPUs (AMD EPYC).", "Our DFT code, r²SCAN single point with band energies (36 atoms, 54 k-points, bands at 4 k-points): 16 s on 4 vCPUs (AMD EPYC).", "Our DFT code, r²SCAN DFPT Γ-point phonons, permittivity and Born charges with their ground state (36 atoms, 3×3×3 k-mesh, further k-points of its own for the field's response): 47 s on 16 vCPUs (AMD EPYC).", "pydefect, finite-size charge corrections, 12 runs: 2 to 3 s each on 4 vCPUs, summing to 28 s.", "Its runs, timed or not, include those on the perfect crystal, and the semilocal search for the defect's structures."]}}